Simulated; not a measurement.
{"formula": "Sc2NiPt9", "space_group": "P4/mmm", "property": "magnetic ground state among collinear orders", "method": {"name": "r²SCAN", "program": "dft", "known_error": "On metals of V to Ni other than oxides and halides in our tests, it told rightly whether a magnet has a net moment or is an antiferromagnet in 82 of 96, made strong magnets' net moments 14% too large on average, and gave moments to 13 of 22 that have no magnetic order. Its competing phases and elements may have used any of our builds. Put on one zero, their energies agreed within 0.13 meV per atom in nine of ten, but about one magnetic run in fifty ended in another state."}, "notes": ["The moments are spins alone, and a site's is that within a sphere whose radius is about 0.4 of its atom's shortest bond.", "The values with spin–orbit coupling rest on a further run, with no atom moved and the spins started along c. All the others leave it out.", "Plain r²SCAN's moments in the antiferromagnetic metals that we tested were about right where the measured ones are large, but 1 to 2 μB too high where those are about 2 μB or less. Plain r²SCAN also gives moments, small or large, to many metals that have no magnetic order."], "caution": "Some of these results are doubtful; see the notes after them.", "values": {"magnetic_order": "antiferromagnetic", "kind_of_order_is_decided_in_this_method": true, "net_moment_μB_per_formula_unit": 0.0, "site_moments_μB": {"Ni": [1.27, -1.27]}, "with_spin_orbit": {"sizes_of_spin_moments_μB": {"Ni": 1.21}}, "without_it_on_the_same_k_points": {"sizes_of_spin_moments_μB": {"Ni": 1.26}}, "list_of_orders": [{"order": "the ground state's order (spins opposed in half of the Ni–Ni pairs at 3.94 Å and all at 11.83 Å)", "energy_meV_per_magnetic_atom": -33}, {"order": "spins opposed in half of the Ni–Ni pairs at 3.94 Å and none at 11.83 Å", "energy_meV_per_magnetic_atom": -31}, {"order": "spins opposed in all of the Ni–Ni pairs at 3.94 Å and all at 11.83 Å", "energy_meV_per_magnetic_atom": -24}, {"order": "spins opposed in all of the Ni–Ni pairs at 3.94 Å and none at 11.83 Å", "energy_meV_per_magnetic_atom": -19.3}, {"order": "parallel spins", "energy_meV_per_magnetic_atom": 0}]}, "structure": {"cell": {"a": 3.939, "c": 11.845}, "sites": [["Sc", "2g", 0, 0, 0.3289], ["Ni", "1a", 0, 0, 0], ["Pt", "1c", 0.5, 0.5, 0], ["Pt", "2e", 0, 0.5, 0.5], ["Pt", "2h", 0.5, 0.5, 0.3311], ["Pt", "4i", 0, 0.5, 0.1614]], "relaxed_in": "r²SCAN", "starting_structure": "a calculated one from the Alexandria database"}, "ground_state": {"method": "r²SCAN", "program": "dft", "energy_above_hull_meV_per_atom": 19}, "notes_on_the_results": {"notes": ["By their coarse meshes of k-points, the list's energies can be several meV off.", "Spins are opposed in half of the Ni–Ni pairs at 3.94 Å and in all at 5.57 Å. The spins form alternating (101) layers, 3.7 Å apart.", "This is the lowest state found from seven collinear starts. The list's distances and energies, per Ni, are from rougher runs with fewer k-points, on the structure relaxed from parallel spins. With the two compared states relaxed and with the full k-points, this state lies 34 meV per Ni below parallel spins. The list leaves out further states, from −2.4 up."]}}